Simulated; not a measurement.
{"formula": "ZnCr2Se2S2", "space_group": "F-43m", "property": "relaxed structure and formation energy", "method": {"name": "r²SCAN", "program": "dft", "known_error": "On compounds other than oxides and halides in our tests, it missed measured formation enthalpies by 0.06 eV per atom and volumes by 1.6% on average. Its competing phases and elements may have used any of our builds. Put on one zero, their energies agreed within 0.13 meV per atom in nine of ten, but about one magnetic run in fifty ended in another state."}, "notes": ["A learned potential took the relaxation's first steps, and DFT finished it. No distortion of lower symmetry was looked for, except any that an order of spins or orbitals brings, so the crystal may be unstable against one.", "The hull is built from a list of measured and predicted phases of these elements, in the same method. Most of those were relaxed by a learned potential and then loosely by DFT, which in a few left the potential's cell as it was.", "In our tests the cohesive energies of 22 transition metals missed by 0.4 eV per atom on average, and a compound carries its elements' errors in proportion.", "A label such as Zn1 counts that element's sites, in the structure's order.", "Our list of phases has no other structure of this formula, so none was compared.", "The relaxed crystal is itself among the listed phases, one from the Materials Project.", "Its gap is called direct or indirect in the zone of the magnetic cell, which is twice as large as the crystal's primitive cell and folds its bands.", "r²SCAN can choose the wrong magnetic order, or give one to a crystal that really has none."], "caution": "Some of these results are doubtful; see the notes after them.", "structure": {"cell": {"a": 10.255}, "sites": [["Zn", "4a", 0, 0, 0], ["Zn", "4c", 0.25, 0.25, 0.25], ["Cr", "16e", 0.6199, 0.6199, 0.6199], ["Se", "16e", 0.8652, 0.8652, 0.8652], ["S", "16e", 0.3839, 0.3839, 0.3839]], "relaxed_in": "r²SCAN", "before_relaxation": {"source": "a calculated one from the Materials Project", "space_group": "F-43m", "cell": {"a": 10.333}, "sites": [["Zn", "4a", 0, 0, 0], ["Zn", "4c", 0.25, 0.25, 0.25], ["Cr", "16e", 0.6207, 0.6207, 0.6207], ["Se", "16e", 0.8646, 0.8646, 0.8646], ["S", "16e", 0.386, 0.386, 0.386]]}}, "values": {"formation_energy_eV_per_atom": -0.959, "energy_above_hull_meV_per_atom": 11, "cohesive_energy_eV_per_atom": 3.73, "band_gap_eV": 1.35, "gap_is_direct": false, "least_direct_gap_eV": 1.43, "density_g_per_cm3": 4.82, "volume_Å3_per_atom": 19.26, "magnetic_order": "antiferromagnetic", "kind_of_order_is_decided_in_this_method": true, "net_moment_μB_per_formula_unit": 0.0, "dimensions_of_bonding": 3, "is_polar": false, "nearest_neighbours_Å": {"Zn–S": 2.38, "Zn–Se": 2.39, "Cr–S": 2.42}, "neighbours": {"Zn1": "4 Se at 2.39 Å [ZnSe₄ tetrahedron]", "Zn2": "4 S at 2.38 Å [ZnS₄ tetrahedron]", "Cr": "3 S at 2.42 Å and 3 Se at 2.53 Å [CrS₃Se₃ octahedron, angles 83 to 94°]", "Se": "1 Zn at 2.39 Å and 3 Cr at 2.53 Å", "S": "1 Zn at 2.38 Å and 3 Cr at 2.42 Å"}, "shortest_distances_of_other_pairs_Å": {"Cr–Cr": 3.48}, "lowest_mixture_of_other_formulas": [{"formula": "ZnCr2S4", "space_group": "Fd-3m", "share_of_atoms": 0.5, "formation_energy_eV_per_atom": -1.072, "structure_is_from": "the Materials Project"}, {"formula": "ZnCr2Se4", "space_group": "Fd-3m", "share_of_atoms": 0.5, "formation_energy_eV_per_atom": -0.869, "structure_is_from": "the Materials Project"}], "energy_above_that_mixture_meV_per_atom": 11}, "notes_on_the_results": {"notes": ["Through its 4 Se, Zn1 shares corners with 12 Cr. Through its 4 S, Zn2 shares corners with 12 Cr. Through its 3 Se and 3 S, Cr shares edges with 6 Cr, and corners with 6 Zn.", "The formation energy is relative to hcp Zn, antiferromagnetic bcc Cr, trigonal Se and orthorhombic S₈.", "In its magnetic order, a distortion strains the crystal by up to 0.3% and shifts atoms by up to 0.01 Å, which is averaged out in the structure that is given.", "Without a U, the gap in r²SCAN of a compound with moments on an open d shell can be several times too narrow."]}, "run_times": {"relaxation_and_ground_state": ["The learned potential PET-OMat, first guess at the structure, which DFT may not use (14 atoms): 10 s on 4 vCPUs (AMD EPYC).", "r²SCAN single point, 10 runs: from 5 s (14 atoms, 4×4×4 k-mesh, light settings) to 90 s (28 atoms, 108 k-points, spin-polarised) on 4 vCPUs, summing to 4.4 min.", "r²SCAN single point (28 atoms, 32 k-points, spin-polarised, light settings): 20 s on 16 vCPUs (Intel Xeon).", "r²SCAN relaxation, 2 runs (spin-polarised, 5 steps): 9 s (14 atoms, 4×4×4 k-mesh) and 32 s (28 atoms, 36 k-points) on 16 vCPUs (AMD EPYC).", "r²SCAN single point with band energies (28 atoms, 108 k-points, bands at 29 k-points, spin-polarised): 93 s on 16 vCPUs (Intel Xeon).", "r²SCAN single point with band energies (28 atoms, 108 k-points, bands at 6 k-points, spin-polarised): 5.0 min on 4 vCPUs (AMD EPYC 7R43).", "Together these used 79 vCPU-minutes."]}}